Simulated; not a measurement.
{"formula": "Rb2TcI4Br2", "space_group": "C2/m", "property": "effective masses", "method": {"name": "r²SCAN+rVV10 without spin–orbit coupling or phonons, as the bare bands' conductivity masses, averaged over each edge's carriers at 300 K", "program": "The DFT code and BoltzTraP2 26.3.1"}, "notes": ["A carrier's mass is the harmonic mean over directions.", "The distance to the next band is the least at one k-point, among the states within 0.1 eV of the edge.", "Spin–orbit coupling on its heavy atoms can change the masses markedly.", "The moments are held in their order, which a real crystal may have lost at 300 K. Another order, even of nearly the same energy, can halve or double a heavy mass.", "The remaining notes are on the crystal's structure and ground state.", "Without a U, the gap in r²SCAN+rVV10 of a compound with moments on an open d shell can be several times too narrow.", "r²SCAN+rVV10 can choose the wrong magnetic order, or give one to a crystal that really has none."], "caution": "Some of these results are doubtful; see the notes after them.", "values": {"electron_mass_mₑ": 3.1, "electron_masses_by_direction_mₑ": {"at 5° from the normal to the ab plane": 1.9, "at 5° from a": 3.1, "along b": 8.1}, "electron_density_of_states_mass_mₑ": 4.3, "effective_density_of_conduction_states_at_300_K_per_cm3": 2.3e+20, "distance_to_the_next_conduction_band_of_its_spin_eV": 0.01, "hole_mass_mₑ": 0.91, "hole_masses_by_direction_mₑ": {"along b": 0.61, "normal to the ab plane": 0.64, "along a": 12}, "hole_density_of_states_mass_mₑ": 1.5, "effective_density_of_valence_states_at_300_K_per_cm3": 4.5e+19, "distance_to_the_next_valence_band_of_its_spin_eV": 0.27}, "structure": {"cell": {"a": 10.383, "b": 11.42, "c": 7.629, "beta": 133.05}, "sites": [["Rb", "4h", 0, 0.2273, 0.5], ["Tc", "2a", 0, 0, 0], ["I", "4g", 0, 0.2408, 0], ["I", "4i", 0.2822, 0, 0.4872], ["Br", "4i", 0.2077, 0, 0.9355]], "relaxed_in": "r²SCAN+rVV10", "starting_structure": "a calculated one from the Alexandria database"}, "ground_state": {"method": "r²SCAN+rVV10", "program": "dft", "energy_above_hull_meV_per_atom": 2, "magnetic_order": "antiferromagnetic"}, "notes_on_the_results": {"notes": ["The magnetic cell is twice as large as the crystal's primitive cell. That folds the bands, so the next band can be the same one, brought from another wavevector."], "on_the_method": {"known_error": "We have no test on magnets or on bands as narrow as its electrons', whose masses depend strongly on the functional, and whose real carriers often hop as small polarons."}}, "run_times": {"this_property": ["r²SCAN+rVV10 single point with band energies, 5 runs (18 atoms, 64 k-points, spin-polarised): from 59 s (bands at 46 k-points) to 3.1 min (bands at 298 k-points) on 16 vCPUs, summing to 11 min.", "BoltzTraP2, band interpolation and Boltzmann transport (18 atoms, 18 bands, 571 irreducible k-points): 9 s on 4 vCPUs (AMD EPYC).", "Together these used 2.9 vCPU-hours."]}}